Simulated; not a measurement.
{"formula": "Sr3Sc2O6", "space_group": "I4/mmm", "property": "point defect", "of": {"defect": "Li on Sr's site", "site": ["Sr", "4e", 0, 0, 0.1811]}, "method": {"name": "DD-RSH-CAM supercell at one k-point, with the atoms held where r²SCAN left them after a search in PBEsol, and corrected for its size", "program": "VASP 6.6.1, with our DFT code for the band gap and the permittivities, and pydefect 0.10.1 for the correction", "known_error": "Four deep acceptors' levels were 0.4 to 1.2 eV deeper than measured."}, "notes": ["Charges from +1 to −1 were calculated, in a supercell of 99 atoms whose images lie 12.2 Å apart. There, at one mean-value k-point, away from Γ, VASP relaxed eleven defect structures with PBEsol, and then, with r²SCAN, the best at each charge that the defect held. A relaxation stops, often at its first step in the second functional, once it is predicted to gain under 4 meV more in the first or 8 meV in the second, and that gain is counted. One that runs out of steps may have up to 50 meV left. The size correction (after Kumagai and Oba) uses a static permittivity of 14 to 30 by axis. Of two sites it is on the one that is lowest at a charge of −1, by 0.28 eV in PBEsol. Its other charges were started only there, and on another site its levels may differ.", "This Li has no valence electron left to give once the defect's charge is −1, so at +1 the further holes are on the host's atoms. Only the nearest neighbours are listed, so longer bonds may be left out.", "In our tests on nine oxides of Zn, Cd or main-group metals, DD-RSH-CAM's gap was always wider than the measured one, by 0.7 eV on average. So this gap may be too wide, and levels may lie nearer one edge or both than is given.", "The remaining notes are on the crystal's structure and ground state.", "The gap in r²SCAN is typically 20 to 30% too narrow, by our tests."], "caution": "Some of these results are doubtful; see the notes after them.", "values": {"host_band_gap_eV": 5.51, "stable_charges": [1, -1], "further_charges_may_be_stable": true, "transition_levels": [{"charges": "+1/-1", "above_valence_band_eV": 1.53, "below_conduction_band_eV": 3.99}]}, "structure": {"cell": {"a": 4.056, "c": 20.066}, "sites": [["Sr", "2a", 0, 0, 0], ["Sr", "4e", 0, 0, 0.1811], ["Sc", "4e", 0, 0, 0.3986], ["O", "4e", 0, 0, 0.3013], ["O", "8g", 0, 0.5, 0.0826]], "relaxed_in": "r²SCAN", "starting_structure": "a calculated one, made by putting other elements into a structure from the Materials Project or the Crystallography Open Database and relaxing it with the learned potential PET-OMat"}, "ground_state": {"method": "r²SCAN", "program": "our DFT code", "energy_above_hull_meV_per_atom": 35, "magnetic_order": "none"}, "notes_on_the_results": {"notes": ["VASP then ran DD-RSH-CAM on three of the defect's structures and on the perfect cell, with the atoms held. Those are the states that were stable in r²SCAN or might become so, and the hybrid hasn't tested any other charge. The valence-band top is the perfect cell's highest level, moved by r²SCAN's step from its k-point to the true top, and the gap of 5.5 eV is DD-RSH-CAM's by our DFT code. DD-RSH-CAM's share of exact exchange falls from 100% at short range to 27% at long range, which is the inverse of the crystal's electronic permittivity, and is half way between at 0.3 Å.", "As the Fermi level rises through the gap, the defect's charge goes from +1 to −1. (+1/−1) lies 1.53 eV above the valence-band top and 3.99 eV below the conduction-band bottom. It takes more than one electron at once, but there the charge 0 lies 0.09 eV higher, so near that a negative U isn't shown.", "Counting from the valence-band top, the study from r²SCAN's energies, in HSE06's gap of 4.0 eV, has (0/−1) at 0.62 eV. That puts (0/−1) 3.42 eV below HSE06's conduction-band bottom. That study's energy at a charge of 0 isn't plain r²SCAN's, whose self-interaction tends to spread a carrier. The trapped hole's energy is taken from its orbital, as calculated in the same structure without that carrier.", "At a charge of −1, it has 3 O at 1.92 to 2.06 Å, where Sr had 9 O at 2.41 to 2.89 Å (of which 6 O are now 3.16 to 4.21 Å away), and lies 1.2 Å off the site. At a charge of +1, it has 4 O at 2.09 to 2.24 Å, where Sr had 9 O at 2.41 to 2.89 Å (of which 5 O are now 3.57 to 3.79 Å away), and lies 1.0 Å off the site, and 3 O atoms have moved 0.8 to 1.1 Å off their sites, and two O have formed a bond of 1.52 Å.", "At a charge of +1, DD-RSH-CAM leaves a force of 1.2 eV/Å, net of any in the perfect cell, on an atom, so that state might gain up to some tenths of an eV by relaxing. With self-interaction taken out, the study in r²SCAN traps a hole 0.62 eV from the valence-band top, at a charge of 0. Methods can differ by half an eV or more on such a carrier, even on one structure.", "No starting structure put a second hole into the first one's distortion, so a state with two may lie lower than any here, which would deepen its level or add one."]}, "run_times": {"this_property": ["Our DFT code, r²SCAN DFPT permittivity and Born charges with their ground state (11 atoms, 64 k-points, further k-points of its own for the field's response): 16 s on 4 vCPUs (AMD EPYC).", "Our DFT code, RPA@r²SCAN dielectric matrix at one q-point with its ground state (11 atoms, 9 k-points, 689 empty bands, 150 eV screening cutoff): 10 s on 16 vCPUs (AMD EPYC).", "Our DFT code, DD-RSH-CAM single point (11 atoms, 49 k-points): 17 s on 16 vCPUs (AMD EPYC).", "Our DFT code, DD-RSH-CAM's screened stand-in single point with band energies (11 atoms, 49 k-points, bands at 2 k-points): 41 s on 16 vCPUs (AMD EPYC).", "Our DFT code, r²SCAN single point (11 atoms, 64 k-points): 7 s on 4 vCPUs (AMD EPYC).", "Our DFT code, HSE06 single point with band energies (11 atoms, 49 k-points, bands at 2 k-points): 30 s on 16 vCPUs (AMD EPYC).", "Our DFT code, r²SCAN single point with band energies (11 atoms, 147 k-points, bands at 4 k-points): 10 s on 4 vCPUs (AMD EPYC).", "Our DFT code, r²SCAN DFPT Γ-point phonons, permittivity and Born charges with their ground state (11 atoms, 64 k-points, further k-points of its own for the field's response): 15 s on 16 vCPUs (AMD EPYC).", "pydefect, finite-size charge corrections, 28 runs: 2 to 4 s each on 4 vCPUs, summing to 78 s.", "Its runs, timed or not, include those on the perfect crystal, and the semilocal search for the defect's structures."]}}